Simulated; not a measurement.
{"formula": "RbBiS2", "space_group": "R-3m", "property": "dielectric response", "method": {"name": "r²SCAN perturbation theory for the field, and r²SCAN+rVV10 finite displacements for the vibrations, at 0 K", "program": "dft", "known_error": "In our tests of r²SCAN on salts of Pb or Bi, without spin–orbit coupling, the static permittivity was typically 17% from the measured one and up to 68% (12 crystals), and no electronic permittivity under 10 was compared with a measurement."}, "notes": ["The indices and the reflectance, at normal incidence, hold well below the gap and above the vibrations, and the polarisability is by Clausius and Mossotti's relation. A single permittivity is a mean over directions, and the single index and the reflectance follow from the mean electronic permittivity. The principal indices are listed lowest first, and the birefringence is their spread.", "Tensors have x along a and y in the plane of a and b, and a Born tensor is that of the atom at its site's listed position, with a row for each direction of the field.", "The listed frequencies are harmonic, at Γ and transverse, with each degenerate set given once. Stability away from Γ wasn't calculated.", "The remaining notes are on the crystal's structure and ground state.", "Without spin–orbit coupling, the gap in r²SCAN+rVV10 of a compound of Pb, Bi or Po can be far wider than the real one, as it is in PbTe and Bi₂Te₃.", "With spin–orbit coupling a gap in r²SCAN+rVV10 is usually too narrow, so it needn't be nearer the real one than the gap without."], "caution": "The crystal's structure or ground state is in some doubt; see the notes after the results.", "values": {"static_permittivity": 41.8, "electronic_permittivity": 6.88, "ionic_permittivity": 35.0, "refractive_index": 2.62, "principal_refractive_indices": [2.127, 2.838, 2.838], "birefringence": 0.711, "reflectance_below_the_gap": 0.201, "electronic_polarisability_Å3_per_formula_unit": 17.9, "static_permittivity_tensor": [[58.8, 0, 0], [0, 58.8, 0], [0, 0, 7.89]], "electronic_permittivity_tensor": [[8.05, 0, 0], [0, 8.05, 0], [0, 0, 4.53]], "born_charges_e": [{"site": "Rb", "mean": 1.27, "tensor": [[0.93, 0, 0], [0, 0.93, 0], [0, 0, 1.95]]}, {"site": "Bi", "mean": 4.63, "tensor": [[6.14, 0, 0], [0, 6.14, 0], [0, 0, 1.62]]}, {"site": "S", "mean": -2.95, "tensor": [[-3.53, 0, 0], [0, -3.53, 0], [0, 0, -1.78]]}], "infrared_active_frequencies_cm-1": [51, 113, 125, 225], "permittivity_that_each_adds": [19.1, 0.52, 14.7, 0.6], "other_optical_frequencies_cm-1": [215, 257], "highest_polar_longitudinal_frequency_cm-1": 269}, "structure": {"cell": {"a": 4.131, "c": 23.009}, "sites": [["Rb", "3a", 0, 0, 0], ["Bi", "3b", 0, 0, 0.5], ["S", "6c", 0, 0, 0.2345]], "relaxed_in": "r²SCAN+rVV10", "starting_structure": "a calculated one from the Materials Project"}, "ground_state": {"method": "r²SCAN+rVV10", "program": "dft", "energy_above_hull_meV_per_atom": 0, "magnetic_order": "none"}, "notes_on_the_results": {"notes": ["Of the 35.0 that the ions add to the mean permittivity, 19.1 comes from the vibration at 51 cm⁻¹ (kinetic energy 55% Rb and 38% Bi) and 14.7 from that at 125 cm⁻¹ (76% S and 21% Rb). The polar vibrations' mean frequency, weighted by what each adds and taken over inverse squares, is 64 cm⁻¹.", "The lowest optical vibration's kinetic energy is 55% Rb and 38% Bi, and the highest one's 100% S.", "The structure's symmetry forbids piezoelectricity.", "The remaining notes are on the crystal's structure and ground state.", "Learned potentials relaxed some other structures of this formula and put them higher, and DFT didn't calculate them, so one may still be lower."]}, "run_times": {"this_property": ["r²SCAN+rVV10 finite-difference Γ-point phonons with their ground state (4 atoms, 196 k-points): 13 s on 16 vCPUs (AMD EPYC).", "r²SCAN DFPT permittivity and Born charges with their ground state (4 atoms, 196 k-points, further k-points of its own for the field's response): 20 s on 4 vCPUs (AMD EPYC).", "Together these used 4.8 vCPU-minutes."]}}